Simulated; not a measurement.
{"formula": "Co3Ge", "space_group": "Pm-3m", "property": "magnetic ground state among collinear orders", "method": {"name": "r²SCAN", "program": "dft", "known_error": "On metals of V to Ni other than oxides and halides in our tests, it told rightly whether a magnet has a net moment or is an antiferromagnet in 82 of 96, made strong magnets' net moments 14% too large on average, and gave moments to 13 of 22 that have no magnetic order. Its competing phases and elements may have used any of our builds. Put on one zero, their energies agreed within 0.13 meV per atom in nine of ten, but about one magnetic run in fifty ended in another state."}, "notes": ["The moments are spins alone, and a site's is that within a sphere whose radius is about 0.4 of its atom's shortest bond.", "Moments that are too large can reverse the polarisation's sign, as they do in iron.", "r²SCAN puts the magnetic metals Cr, Fe and Co too low in energy beside many of their compounds, so one that has been made can seem unstable, most of all where that element is among its competing phases.", "In our tests r²SCAN made most magnetic metals' net moments too large, a few by over half. A weak moment can be several times too large, and even a large one may not be real."], "caution": "Some of these results are doubtful; see the notes after them.", "structure": {"cell": {"a": 3.594}, "sites": [["Co", "3c", 0, 0.5, 0.5], ["Ge", "1a", 0, 0, 0]], "relaxed_in": "r²SCAN", "starting_structure": "a calculated one from the Open Quantum Materials Database"}, "values": {"magnetic_order": "ferromagnetic", "kind_of_order_is_decided_in_this_method": true, "net_moment_μB_per_formula_unit": 4.81, "magnetisation_T": 1.21, "site_moments_μB": {"Co": 1.68}, "spin_polarisation_at_fermi_level_percent": -48, "list_of_orders": [{"order": "parallel spins", "energy_meV_per_magnetic_atom": 0}, {"order": "spins opposed in 1/4 of the Co–Co pairs at 2.54 Å and half at 3.60 Å", "energy_meV_per_magnetic_atom": 45}, {"order": "parallel spins with another filling of the orbitals", "energy_meV_per_magnetic_atom": 46}, {"order": "spins opposed in 1/3 of the Co–Co pairs at 2.54 Å and 1/3 at 3.60 Å", "energy_meV_per_magnetic_atom": 55}]}, "ground_state": {"method": "r²SCAN", "program": "dft", "energy_above_hull_meV_per_atom": 111}, "notes_on_the_results": {"notes": ["By their coarse meshes of k-points, the list's energies can be several meV off.", "The polarisation is averaged over about 0.1 eV, and is negative since it favours the minority spin.", "Another structure of this formula, one built by analogy with a form of Fe₃Ge, in space group Fm-3m, lies 77 meV per atom below the crystal.", "This is the lowest state found from eight collinear starts. The list's distances and energies, per Co, are from rougher runs with fewer k-points, on the structure relaxed from parallel spins. With the two compared states relaxed and with the full k-points, the best other state lies 10.9 meV per Co higher. The best other state turns over less often than the simplest orders do, as with two layers up and two down, or unevenly, as with one spin in four. Against parallel spins, the lowest of the simplest lies at +34 meV per Co with the full k-points. The list leaves out further states, from +67 up."]}}